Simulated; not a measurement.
{"formula": "YNiPtGa", "space_group": "P6_3mc", "property": "Bader charges", "method": {"name": "r²SCAN, with Bader's analysis of the density", "program": "our DFT code", "known_error": "In our tests on over 100 crystals, our DFT code's and VASP's mean charges of an element differed by 0.01 e in the median, and by about 0.3 e at most, in perchlorates, where our DFT code's match a calculation with all the electrons."}, "notes": ["A Bader charge is not an oxidation state: in a salt it's usually smaller, and in an alloy it also counts how the atoms share the space.", "Our own script averages the atoms' charges, and gives any maximum of the density on a bond between two like atoms of a non-metal or metalloid to those atoms.", "Electrons between the atoms, as in an electride, count as an atom's unless the density has a maximum there.", "The values leave out spin–orbit coupling."], "values": {"mean_charges_e": {"Y": 1.76, "Ni": -0.49, "Pt": -1.53, "Ga": 0.25}, "mean_basin_volumes_Å3": {"Y": 14.7, "Ni": 15.6, "Pt": 24.4, "Ga": 15.6}}, "structure": {"cell": {"a": 4.248, "c": 8.99}, "sites": [["Y", "2b", "1/3", "2/3", 0], ["Ni", "2b", "1/3", "2/3", 0.318], ["Pt", "2b", "1/3", "2/3", 0.6755], ["Ga", "2a", 0, 0, 0.2565]], "relaxed_in": "r²SCAN", "starting_structure": "a calculated one from the Open Quantum Materials Database"}, "ground_state": {"method": "r²SCAN", "program": "our DFT code", "energy_above_hull_meV_per_atom": 75, "magnetic_order": "none"}, "run_times": {"this_property": ["Our DFT code, r²SCAN single point with Bader charges (8 atoms, 864 k-points): 44 s on 4 vCPUs (Intel Xeon)."]}}